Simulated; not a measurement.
{"formula": "Tl3Y2NpTe6", "space_group": "C2/m", "property": "magnetic ordering temperature, exchange couplings and magnons", "method": {"name": "r²SCAN+rVV10 fit to collinear orders' energies, with a classical Monte Carlo", "program": "The DFT code and UppASD 6.0.2", "known_error": "Our tests had too few crystals with such spins to give its error."}, "notes": ["These values belong to the calculated collinear order, which may well not be the real one, and another order would have others.", "The couplings are from the energies of collinear orders, with the relaxed crystal held. 10 runs were made, in cells of up to 24 atoms. The k-meshes have 24 to 32 points.", "The Curie–Weiss temperature is much rougher than an ordering temperature, and can have the wrong sign where couplings compete.", "With the same couplings, quantum spins S would have mean-field and Curie–Weiss temperatures (S + 1)/S times as large as these classical ones.", "The remaining notes are on the crystal's structure and ground state.", "A partly filled 5f shell has several states in r²SCAN, and a calculation can end in one that is up to 0.1 eV per atom above the lowest, with another gap and another ranking of the magnetic orders.", "The ground state's moments on neptunium are the spins alone, without the orbital moments that spin–orbit coupling brings. The real moments on neptunium, and their order, may be quite different, or they may vanish.", "With moments on an open 5f shell, the gap in r²SCAN+rVV10 was typically one to two thirds of HSE06's in our tests, both without spin–orbit coupling, which may narrow them.", "With spin–orbit coupling a gap in r²SCAN+rVV10 is usually too narrow, so it needn't be nearer the real one than the gap without.", "r²SCAN+rVV10 can choose the wrong magnetic order, or give one to a crystal that really has none."], "caution": "Some of these results are doubtful; see the notes after them.", "structure": {"cell": {"a": 7.72, "b": 13.366, "c": 8.462, "beta": 107.7}, "sites": [["Tl", "2a", 0, 0, 0], ["Tl", "4g", 0, 0.3358, 0], ["Y", "4h", 0, 0.167, 0.5], ["Np", "2d", 0, 0.5, 0.5], ["Te", "4i", 0.2321, 0, 0.7159], ["Te", "8j", 0.2426, 0.3302, 0.718]], "relaxed_in": "r²SCAN+rVV10", "starting_structure": "a calculated one from the Alexandria database"}, "values": {"neel_temperature_K": null}, "ground_state": {"method": "r²SCAN+rVV10", "program": "dft", "energy_above_hull_meV_per_atom": 2, "magnetic_order": "antiferromagnetic", "kind_of_order_is_decided_in_this_method": false}, "notes_on_the_results": {"notes": ["The fit is too poor for any of the figures below to be given as a value. Such a misfit comes from couplings of more than two spins, from orbitals that are filled differently in different orders, or from longer couplings than could be fitted.", "They are fitted to E = −Σ J e·e over pairs of unit vectors, so a positive J favours parallel spins. There are 3 couplings, out to 8.5 Å, which take in those of longer bonds. Of the couplings, 2 are too small to tell from none, and taken as none. The fit misses the energies by 4.2 meV per spin, where those energies span 17 meV per spin. The spins are Np 4.0 μB, by the orders' net moments. Spin–orbit coupling is left out, and the functional describes the f moments of Np badly, so what follows may be far from the truth.", "The chief couplings in meV, each with the first atom's number of such neighbours: Np–Np −4.31 (2 at 7.72 Å).", "All of one atom's couplings add up to: Np −8.62 meV.", "Cooled in UppASD, the model ends in a spiral or canted state, 8.6 meV per spin below this order. In that state the Np–Np pairs at 7.72 Å that are parallel in this order have a mean cosine of −1.00.", "In a classical Monte Carlo (UppASD) it is disordered even at a twenty-fifth of the 33 K of mean field, so no ordering temperature or magnons are given. Its couplings of over a twentieth of the strongest join the spins only into chains. The Curie–Weiss temperature is −33 K for these classical spins.", "The remaining notes are on the crystal's structure and ground state.", "The magnetic order is undecided, since the lowest states are too close to rank with confidence.", "The ground state's band edges weren't searched for again with spin–orbit coupling, so its gap with that may be too wide."]}, "run_times": {"this_property": ["r²SCAN+rVV10 single point, 10 runs (24 atoms, spin-polarised): from 73 s (24 k-points) to 16 min (32 k-points) on 16 vCPUs (Intel Xeon), summing to 36 min.", "UppASD, classical Heisenberg Monte Carlo temperature scan with the model's ground state (2 spins and 2 couplings per cell, supercells of some thousands of spins): 21 s on 16 vCPUs (AMD EPYC).", "Together these used 9.8 vCPU-hours."]}}